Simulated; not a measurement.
{"material": "amorphous Hf₉₂Zr₈ oxide", "family": "amorphous high-κ oxides", "design": {"base": "Hf", "second": "Zr", "second_percent": 8, "third": null, "third_percent": 0, "fourth": null, "fourth_percent": 0, "nitrogen": 0}, "nominal_atomic_percent": {"Hf": 30.67, "O": 66.67, "Zr": 2.67}, "method": "One cell of this glass, which learned potentials quenched from the melt and DFT then relaxed. One cell's values scatter about the glass's. Springs kept the hot anions from pairing. So fast a quench leaves more disorder than a real glass has, and the composition may really crystallise or unmix. VASP then calculated the cells in r²SCAN+rVV10 at one k-point, without spin. A cell counts as relaxed if no force is over 0.15 eV/Å. A learned potential proposes how the ions follow a strain or a field, and directions in which it slides are pinned. That can leave one cell's modulus a fifth too high. The moduli are Voigt's averages, an upper bound. Neighbours are counted within 1.32 times the cation's usual distance to its three nearest anions, and their means are over the cations. The mean bond length averages each kind of bond's median. The formation energy is from the elements' crystals and molecules, whose runs had their own cutoff and k-meshes, with no correction. The electrons' responses are plain r²SCAN's. The spectrum is of independent electrons on a finer mesh, with the empty bands raised by HSE06's shift. Tauc's line is fitted where α is 30,000 to 200,000 per cm, and no gap is given where it ends well below the cells' lowest transitions. The index is at 633 nm, from ε∞ in a finite field, with that spectrum's dispersion.", "check_against_measurements": {"summary": "Against measurements on dense films and bulk glasses of oxides and oxynitrides, this method's mean error, and its root-mean-square error in a change, were: density 1% low and 5% (45 cases); Young's modulus 18% low and 21% (29 cases); index 1% high and 3% (34 cases); dielectric constant κ 3% low and 37% (76 cases); Tauc gap 13% low and 23% (31 cases, and 1 with no value). Over amorphous materials of all sorts, they were 1% high and 2% for 50 bond lengths, and 1% high and 13% for 53 coordination numbers. No formation energy or thermal conductivity was compared.", "properties": {"density": {"bar": "met", "least_change_taken_as_resolved": "12%"}, "Young's modulus": {"bar": "missed, with an error in a change of 21% (23% among films), against a bar of 11% and 64% for predicting no change", "least_change_taken_as_resolved": "26%"}, "refractive index": {"bar": "missed, with an error in a change of 4.1% among films, against a bar of 3.5% and 19% for predicting no change", "least_change_taken_as_resolved": "7%"}, "dielectric constant κ": {"bar": "missed, with an error in a change of 37% (45% among films), against a bar of 15% and 90% for predicting no change", "least_change_taken_as_resolved": "57%"}, "Tauc gap": {"bar": "missed, with an error in a change of 23%, against a bar of 9% and 39% for predicting no change", "least_change_taken_as_resolved": "26%"}, "mean bond length": {"bar": "missed, with an error in a change of 2.7% among films, against a bar of 2% and 22% for predicting no change", "least_change_taken_as_resolved": "4%"}, "mean coordination number": {"bar": "missed, with an error in a change of 13% (15% among films), against a bar of 10% and 69% for predicting no change", "least_change_taken_as_resolved": "17%"}}}, "atoms_in_the_cell": {"Hf": 30, "O": 66, "Zr": 3}, "density_g_per_cm3": 9.15, "youngs_modulus_gpa": 142.652, "mean_coordination": 6.394, "mean_bond_length_angstrom": 2.091, "formation_energy_ev_per_atom": -3.715, "static_dielectric_constant": 23.681, "refractive_index": 2.113, "tauc_gap_ev": 5.477, "bulk_modulus_gpa": 135.77, "shear_modulus_gpa": 53.836, "electronic_dielectric_constant": 4.334, "hse06_gap_between_levels_at_gamma_ev": 5.333, "failures": [], "structure_from_the_learned_potential": {"cubic_cell_side_angstrom": 10.693, "positions_angstrom": {"Hf": [[2.508, 6.305, 5.301], [2.567, 7.586, 0.897], [3.475, 10.076, 5.533], [7.139, 4.871, 4.967], [4.99, 6.88, 7.247], [7.383, 1.797, 6.658], [0.603, 5.692, 2.874], [7.757, 0.472, 0.782], [7.674, 10.14, 3.967], [7.254, 4.642, 8.514], [5.188, 10.024, 1.793], [2.194, 5.348, 8.569], [9.898, 5.855, 9.997], [5.173, 1.785, 9.257], [3.511, 3.869, 2.891], [8.138, 5.879, 2.059], [1.846, 1.71, 7.83], [1.976, 3.079, 0.177], [5.0, 5.06, 0.227], [5.104, 7.094, 3.215], [10.208, 4.37, 6.239], [9.497, 2.895, 2.916], [9.415, 2.744, 9.774], [9.696, 10.124, 8.524], [10.158, 8.607, 1.485], [10.451, 0.762, 5.126], [9.654, 7.807, 5.342], [4.149, 3.337, 6.041], [1.823, 10.583, 10.487], [2.179, 0.527, 2.876]], "O": [[0.374, 1.583, 3.393], [4.907, 5.214, 2.3], [8.269, 6.425, 8.841], [6.645, 0.567, 2.557], [5.872, 1.0, 0.183], [4.503, 6.765, 5.105], [6.571, 0.31, 5.497], [9.68, 4.369, 8.216], [0.716, 6.78, 8.95], [0.469, 2.347, 6.468], [1.415, 1.423, 1.12], [3.398, 10.646, 1.164], [0.675, 6.818, 4.634], [5.439, 3.761, 4.655], [6.252, 0.566, 8.068], [4.393, 8.051, 1.54], [1.366, 9.324, 1.785], [8.799, 0.741, 9.744], [0.703, 4.409, 10.088], [8.91, 7.296, 0.456], [2.517, 8.736, 9.95], [0.697, 6.83, 1.09], [3.837, 9.99, 3.631], [8.258, 3.481, 5.978], [4.92, 8.917, 6.343], [1.716, 4.099, 1.998], [2.681, 6.501, 3.074], [3.427, 1.978, 3.372], [5.753, 8.326, 8.481], [3.415, 1.377, 6.486], [8.688, 1.46, 4.257], [8.982, 5.916, 5.673], [9.052, 0.527, 6.885], [9.849, 4.808, 1.715], [1.22, 5.373, 6.75], [2.362, 8.421, 6.067], [9.742, 9.674, 4.451], [6.955, 6.409, 3.675], [1.272, 10.431, 8.135], [2.766, 4.339, 4.731], [8.859, 9.991, 2.044], [10.631, 9.506, 10.282], [5.858, 3.631, 9.803], [6.197, 8.845, 3.254], [1.637, 0.014, 4.877], [0.597, 1.817, 9.487], [10.384, 8.554, 7.091], [6.516, 5.613, 6.773], [7.86, 4.113, 3.161], [8.114, 9.04, 8.629], [9.513, 7.185, 2.989], [3.874, 3.347, 0.771], [3.141, 7.079, 8.049], [6.704, 9.325, 0.483], [8.391, 4.442, 10.393], [5.683, 2.927, 7.277], [7.886, 2.643, 8.49], [3.16, 5.881, 10.507], [2.702, 3.368, 8.701], [8.989, 2.175, 1.086], [7.757, 8.605, 5.58], [10.537, 4.192, 4.17], [3.233, 1.047, 9.417], [6.557, 6.336, 0.855], [3.779, 5.061, 7.018], [5.685, 6.011, 9.175]], "Zr": [[1.577, 8.373, 7.985], [7.015, 7.677, 9.935], [6.715, 9.523, 7.103]]}}, "structure_relaxed_by_dft": {"cubic_cell_side_angstrom": 10.665, "positions_angstrom": {"Hf": [[2.504, 6.304, 5.305], [2.558, 7.559, 0.95], [3.488, 10.049, 5.504], [7.098, 4.882, 4.945], [4.973, 6.873, 7.231], [7.368, 1.799, 6.619], [0.647, 5.652, 2.869], [7.728, 0.508, 0.768], [7.641, 10.127, 3.936], [7.242, 4.639, 8.488], [5.174, 10.009, 1.751], [2.193, 5.324, 8.556], [9.883, 5.849, 9.991], [5.146, 1.785, 9.204], [3.634, 3.744, 2.895], [8.122, 5.858, 2.053], [1.839, 1.695, 7.828], [1.996, 3.091, 0.214], [4.987, 5.054, 0.222], [5.055, 7.125, 3.2], [10.17, 4.358, 6.22], [9.48, 2.886, 2.914], [9.409, 2.755, 9.742], [9.673, 10.094, 8.51], [10.117, 8.586, 1.507], [10.422, 0.75, 5.131], [9.626, 7.786, 5.301], [4.11, 3.317, 5.994], [1.811, 10.563, 10.464], [2.149, 0.478, 2.882]], "O": [[0.369, 1.562, 3.391], [4.845, 5.248, 2.286], [8.253, 6.416, 8.823], [6.615, 0.6, 2.543], [5.827, 0.982, 0.164], [4.497, 6.739, 5.101], [6.529, 0.31, 5.472], [9.647, 4.37, 8.197], [0.707, 6.747, 8.922], [0.452, 2.344, 6.468], [1.431, 1.439, 1.148], [3.374, 10.623, 1.163], [0.675, 6.789, 4.625], [5.385, 3.749, 4.571], [6.237, 0.576, 8.035], [4.433, 8.036, 1.451], [1.357, 9.294, 1.807], [8.779, 0.754, 9.71], [0.67, 4.364, 10.068], [8.876, 7.281, 0.476], [2.478, 8.706, 9.944], [0.672, 6.801, 1.075], [3.813, 9.862, 3.6], [8.227, 3.496, 5.959], [4.914, 8.883, 6.321], [1.804, 4.112, 2.026], [2.669, 6.661, 3.03], [3.443, 1.876, 3.475], [5.732, 8.32, 8.462], [3.401, 1.375, 6.485], [8.658, 1.477, 4.287], [8.941, 5.897, 5.62], [9.018, 0.51, 6.867], [9.849, 4.78, 1.722], [1.21, 5.354, 6.734], [2.375, 8.401, 6.065], [9.717, 9.649, 4.411], [6.901, 6.391, 3.634], [1.249, 10.408, 8.12], [2.77, 4.374, 4.644], [8.827, 9.996, 2.025], [10.582, 9.472, 10.272], [5.831, 3.616, 9.755], [6.196, 8.838, 3.219], [1.632, 10.663, 4.893], [0.617, 1.794, 9.502], [10.361, 8.532, 7.058], [6.49, 5.597, 6.757], [7.85, 4.105, 3.164], [8.093, 9.01, 8.609], [9.474, 7.173, 3.002], [3.914, 3.29, 0.803], [3.132, 7.048, 8.036], [6.717, 9.319, 0.472], [8.371, 4.434, 10.38], [5.659, 2.923, 7.206], [7.874, 2.647, 8.45], [3.126, 5.83, 10.489], [2.711, 3.343, 8.715], [8.968, 2.188, 1.084], [7.735, 8.583, 5.545], [10.529, 4.175, 4.161], [3.228, 1.01, 9.382], [6.55, 6.297, 0.842], [3.744, 5.03, 6.987], [5.658, 6.004, 9.15]], "Zr": [[1.57, 8.347, 7.98], [6.99, 7.665, 9.921], [6.708, 9.501, 7.082]]}}, "run_times": ["melt and quench on the learned potential PET-MAD-S 1.6 (with VASP's single points, to correct its pressure), 6 runs (99 to 102 atoms): 4,511 to 11,096 s each on 4 vCPUs (AMD EPYC).", "r²SCAN+rVV10 relaxation in VASP, 6 runs (99 to 102 atoms): 331 to 805 s each on 16 vCPUs (AMD EPYC).", "r²SCAN response to a field in VASP, 4 runs (99 to 102 atoms): 1,334 to 2,239 s each on 16 vCPUs (AMD EPYC).", "r²SCAN+rVV10 force constants in VASP, 4 runs (99 to 102 atoms): 459 to 831 s each on 16 vCPUs (AMD EPYC).", "r²SCAN+rVV10 elastic constants in VASP, 6 runs (99 to 102 atoms): 819 to 1,478 s each on 16 vCPUs (AMD EPYC, Intel Xeon).", "HSE06 levels in VASP, 4 runs (99 to 102 atoms): 217 to 342 s each on 16 vCPUs (AMD EPYC, Intel Xeon).", "r²SCAN optical spectrum in VASP, 4 runs (99 to 102 atoms): 804 to 1,076 s each on 16 vCPUs (AMD EPYC, Intel Xeon)."]}